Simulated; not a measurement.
{"reaction": "Ta(NtBu)F3 → Ta(NtBu)F2 + F", "what": "Loss of F from (tert-butylimido)trifluorotantalum as a radical, in the gas", "ligands": {"NtBu": "tert-butylimido"}, "about": "Each species is calculated as one uncharged molecule in vacuum, in its lowest form found, whatever its form in a real solid, liquid or vapour. Molecules are chosen to fill series, and some have never been made.", "series": ["Loss of F from M(NtBu)F3 as a radical, in the gas", "Loss of X from Ta(NtBu)X3 as a radical, in the gas", "Loss of F from TaF3Z (Z doubly bound) as a radical, in the gas"], "method": {"program": "The DFT code, in Gaussian basis sets, with all electrons and scalar relativity (X2C).", "structures": "Shapes, conformers and spins were searched with the learned potential OrbMol-v2. The lowest few of each spin were then relaxed in PBE0-D3(BJ), which also gave the harmonic vibrations. That used x2c-TZVPPall on C and H, and the energies' basis on other atoms.", "energies": "Single points on those structures, each with a search for lower electronic states, in x2c-TZVPPall (quadruple zeta from K on) with added diffuse functions, and with no counterpoise correction. Open shells are unrestricted, and so is a singlet where that lowers it. Each species has the spin that is lowest in ωB97M-V, which is the main method. ωB97M(2) is a double hybrid. Its second-order term can fail badly for a partly filled d shell, above all in the first row.", "CCSD(T)": "On restricted Hartree–Fock orbitals, in x2c-TZVPPall, plus MP2's change on going to x2c-QZVPPall with added diffuse functions. Hf to Hg instead have cc-pwCVTZ-PP and cc-pwCVQZ-PP, with core potentials. The valence is correlated, with any shells just under it, and the rest is frozen. It isn't extrapolated to a complete basis.", "thermal_terms": "An ideal gas at 1 bar, of rigid rotors with PBE0-D3(BJ)'s unscaled harmonic vibrations. The entropy of modes under about 100 cm⁻¹ is damped by Grimme's formula. Only one conformer counts, so entropies and free energies of floppy molecules are rough. All the methods share these terms, and the spin–orbit shift.", "charges_and_bond_orders": "Intrinsic charges and spin populations come from the DFT code's own form of intrinsic atomic orbitals, and bond orders are Wiberg–Mayer indices in similar orbitals.", "spin_orbit_coupling": "Its shift is that of self-consistent two-component PBE0, in a triple-zeta basis with spin–orbit core potentials on heavy atoms. A light degenerate radical has its first-order lowering instead, and a free F, Cl or Br atom has its hydride's shift plus that lowering (an atom's from the DFT code's built-in PBE atom)."}, "check_against_measurements": "On 30 measured transition metals' bond enthalpies (nearly all to F, Cl or methyl, and none of them to Zr or Hf), ωB97M-V is off by a mean of 18 kJ/mol (4.8%), and passes the marks that were set beforehand. Its changes between like molecules are 23% off, and 47 of the 49 clear ones have the right sign. The other methods' mean errors are PBE0-D3(BJ) 3.7%, r²SCAN-D4 6.2%, ωB97M(2) 5.3%, CCSD(T) 3.8% on 25. CCSD(T)'s leaves out 1 case with a free Cu atom or opposed spins, withheld by a rule made after this check showed that such values can be far off.", "check_of_the_search": "Of 139 random reactions that were searched again, with 2.5 times the effort and other random starts, 0 of 263 species and 2 of 32 saddles came out over 4 kJ/mol lower. The largest fall in a barrier was 41 kJ/mol (13%). The reaction enthalpies moved by a mean of 0.1 kJ/mol (0.04%). That leaves out 1 whose repeat hadn't ended.", "products_less_reactants": {"enthalpy_at_298_K_kJ_per_mol": {"ωB97M-V": 621.9, "PBE0-D3(BJ)": 611.6, "r²SCAN-D4": 626.4, "ωB97M(2)": 620.0, "CCSD(T)": 624.4}, "agreement": "The 5 values agree on its sign. They span 15 kJ/mol, or 2% of ωB97M-V's.", "its_parts_kJ_per_mol": {"ωB97M-V electronic energy": 628.1, "spin–orbit shift": -2.4, "PBE0-D3(BJ) zero-point energy": -7.7, "heating to 298 K": 3.9}, "PBE0-D3(BJ)_entropy_at_298_K_J_per_mol_K": 165, "ωB97M-V_Gibbs_energy_at_1_bar_kJ_per_mol": {"298 K": 573, "500 K": 539, "700 K": 507}, "D3(BJ)_dispersion's_part_of_PBE0's_value_kJ_per_mol": 2.8}, "the_broken_bond_in_PBE0-D3(BJ)": {"ligand": "F", "distances_Å": {"Ta–F": 1.873}, "bond_order": 0.78, "relaxed_force_constant_N_per_m": 446, "ligand's_intrinsic_charge_e": -0.5, "ligand's_Bader_charge_e": -0.69, "electronic_energy_to_part_the_unrelaxed_fragments_kJ_per_mol": 643, "their_relaxation_afterwards_kJ_per_mol": {"the rest": -26, "the ligand": 0}}, "ceilings_on_the_rate": {"method": "A rough ceiling, as no path was searched: the equilibrium constant, times the rate at which the two products would rejoin if every collision of hard spheres 5 Å across did so, and at most kT/h. A barrier to rejoining, a change of spin or the need to line up makes the real rate lower, perhaps by powers of ten. It's the forward rate alone, in the high-pressure limit, so a small molecule at a reactor's pressure can be far slower, and a surface far faster. The rates aren't checked against measurements, and an error of 10 kJ/mol changes one 8-fold at 300 °C. The methods share their entropies, whose error can be tenfold too, and isn't in the spread.", "200 °C": {"log10_of_the_rate_per_s": {"ωB97M-V": -50.1, "PBE0-D3(BJ)": -48.9, "r²SCAN-D4": -50.6, "ωB97M(2)": -49.9, "CCSD(T)": -50.4}, "spread_across_methods_in_powers_of_ten": 1.6, "in_ωB97M-V": {"set_by": "the products' parting", "ΔH_kJ_per_mol": 622, "log10_of_the_prefactor_of_exp(−ΔH/RT)_per_s": 18.6}}, "300 °C": {"log10_of_the_rate_per_s": {"ωB97M-V": -38.2, "PBE0-D3(BJ)": -37.2, "r²SCAN-D4": -38.6, "ωB97M(2)": -38.0, "CCSD(T)": -38.4}, "spread_across_methods_in_powers_of_ten": 1.4, "in_ωB97M-V": {"set_by": "the products' parting", "ΔH_kJ_per_mol": 622, "log10_of_the_prefactor_of_exp(−ΔH/RT)_per_s": 18.6}}, "400 °C": {"log10_of_the_rate_per_s": {"ωB97M-V": -29.8, "PBE0-D3(BJ)": -29.0, "r²SCAN-D4": -30.1, "ωB97M(2)": -29.6, "CCSD(T)": -30.0}, "spread_across_methods_in_powers_of_ten": 1.2, "in_ωB97M-V": {"set_by": "the products' parting", "ΔH_kJ_per_mol": 622, "log10_of_the_prefactor_of_exp(−ΔH/RT)_per_s": 18.5}}}, "species": [{"species": "Ta(NtBu)F3", "name": "(tert-butylimido)trifluorotantalum", "formula": "C4H9F3NTa", "spin": "singlet", "starts_relaxed": {"by the learned potential": 24, "by DFT, until clearly higher": 2}, "in_PBE0-D3(BJ)": {"bonds_to_the_centre": [{"ligand": "NtBu", "count": 1, "distances_Å": {"Ta–N": 1.745}, "bond_order": 2.1, "relaxed_force_constant_N_per_m": 838, "ligand's_intrinsic_charge_e": -0.37}, {"ligand": "F", "count": 3, "distances_Å": {"Ta–F": 1.873}, "bond_order": 0.78, "relaxed_force_constant_N_per_m": 446, "ligand's_intrinsic_charge_e": -0.5}], "angles_degrees": {"F–Ta–F": [111], "F–Ta–N": [108]}, "centre's_charge_e": {"intrinsic": 1.85, "Bader": 2.85}, "dipole_moment_D": 1.39, "highest_filled_level_eV": -7.77, "orbital_gap_eV": 6.98, "zero_point_energy_kJ_per_mol": 349.2, "entropy_at_298_K_J_per_mol_K": 450, "strongest_harmonic_infrared_bands_[cm⁻¹,km/mol]": [[674, 398], [1360, 312], [3050, 59], [3134, 63], [3136, 66]], "atoms_Å": "Ta 0.000 0.000 0.000; C 0.722 3.875 -0.181; C -0.476 3.070 -0.680; C -1.751 3.536 0.018; C -0.618 3.221 -2.193; N -0.261 1.684 -0.373; H 0.585 4.936 -0.400; H 0.840 3.756 0.897; H 1.639 3.537 -0.666; H -2.608 2.952 -0.321; H -1.941 4.589 -0.200; H -1.660 3.417 1.099; H 0.284 2.873 -2.699; H -1.464 2.637 -2.558; H -0.781 4.268 -2.457; F 0.073 -0.939 -1.618; F -1.435 -0.584 1.052; F 1.617 -0.136 0.935"}}, {"species": "Ta(NtBu)F2", "name": "(tert-butylimido)difluorotantalum", "formula": "C4H9F2NTa", "spin": "doublet", "⟨S²⟩_in_ωB97M-V": 0.754, "starts_relaxed": {"by the learned potential": 32, "by DFT, until clearly higher": 1}, "in_PBE0-D3(BJ)": {"bonds_to_the_centre": [{"ligand": "NtBu", "count": 1, "distances_Å": {"Ta–N": 1.75}, "bond_order": 2.12, "relaxed_force_constant_N_per_m": 798, "ligand's_intrinsic_charge_e": -0.37}, {"ligand": "F", "count": 2, "distances_Å": {"Ta–F": 1.883}, "bond_order": 0.76, "relaxed_force_constant_N_per_m": 422, "ligand's_intrinsic_charge_e": -0.52}], "angles_degrees": {"F–Ta–F": [131], "F–Ta–N": [114]}, "centre's_charge_e": {"intrinsic": 1.4, "Bader": 2.25}, "centre's_intrinsic_spin_population": 1.1, "dipole_moment_D": 0.91, "highest_filled_level_eV": -6.47, "orbital_gap_eV": 3.83, "zero_point_energy_kJ_per_mol": 341.4, "entropy_at_298_K_J_per_mol_K": 456, "strongest_harmonic_infrared_bands_[cm⁻¹,km/mol]": [[659, 266], [1350, 259], [3048, 64], [3132, 64], [3136, 68]], "atoms_Å": "Ta 0.000 0.000 0.000; C 0.513 3.878 -0.454; C -0.713 3.013 -0.743; C -1.894 3.479 0.106; C -1.067 3.090 -2.226; N -0.391 1.656 -0.410; H 0.304 4.922 -0.697; H 0.784 3.816 0.601; H 1.363 3.546 -1.051; H -2.768 2.853 -0.082; H -2.153 4.513 -0.130; H -1.649 3.415 1.167; H -0.227 2.753 -2.836; H -1.928 2.456 -2.446; H -1.313 4.116 -2.508; F -0.749 -0.597 1.621; F 1.113 -0.863 -1.250"}}, {"species": "F", "name": "fluorine atom", "formula": "F", "smiles": "[F]", "spin": "doublet", "⟨S²⟩_in_ωB97M-V": 0.752}], "run_times": ["search over shapes, conformers and spins, with the learned potential OrbMol-v2, 2 runs (17 to 18 atoms): 65 to 70 s each on 4 vCPUs (AMD EPYC).", "PBE0-D3(BJ) relaxations and vibrations, in the DFT code, 2 runs (17 to 18 atoms): 496 to 536 s each on 8 vCPUs (AMD EPYC).", "single points in four functionals, with PBE0's charges and bond orders, in the DFT code, 2 runs (17 to 18 atoms): 248 to 321 s each on 8 vCPUs (AMD EPYC).", "PBE0-D3(BJ) relaxations and vibrations, in the DFT code (1 atoms): 4 s on 4 vCPUs (AMD EPYC).", "single points in four functionals, with PBE0's charges and bond orders, in the DFT code (1 atoms): 3 s on 4 vCPUs (AMD EPYC).", "PBE0 single points without and with spin–orbit coupling, in the DFT code, 2 runs (17 to 18 atoms): 22 to 102 s each on 8 vCPUs (AMD EPYC).", "CCSD(T) in a triple-zeta basis, and MP2 in a quadruple-zeta one, in the DFT code (18 atoms): 624 s on 32 vCPUs (AMD EPYC).", "CCSD(T) in a triple-zeta basis, and MP2 in a quadruple-zeta one, in the DFT code (17 atoms): 67 s on one H200.", "PBE0 single points without and with spin–orbit coupling, in the DFT code (2 atoms): 3 s on 4 vCPUs (AMD EPYC).", "CCSD(T) in a triple-zeta basis, and MP2 in a quadruple-zeta one, in the DFT code (1 atoms): 4 s on 4 vCPUs (AMD EPYC).", "PBE0-D3(BJ) single points of the two unrelaxed fragments, in the DFT code (17 atoms): 20 s on 8 vCPUs (AMD EPYC)."]}